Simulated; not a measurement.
{"formula": "Hg2ZnF8", "space_group": "P-1", "property": "relaxed structure and formation energy", "method": {"name": "r²SCAN+rVV10", "program": "dft", "known_error": "On layered crystals in our tests, it missed measured formation enthalpies by 0.08 eV per atom and volumes by 1.9% on average; but in 131 F-rich crystals, r²SCAN+rVV10, mostly without a U, made every volume smaller than the measured one, by 6% on average. Its competing phases and elements may have used any of our builds. Put on one zero, their energies agreed within 0.13 meV per atom in nine of ten, but about one magnetic run in fifty ended in another state."}, "notes": ["A learned potential took the relaxation's first steps, and DFT finished it. No distortion of lower symmetry was looked for, except any that an order of spins or orbitals brings, so the crystal may be unstable against one.", "The values with spin–orbit coupling rest on a further run, with no atom moved and the spins started along c. All the others leave it out.", "The hull is built from a list of measured and predicted phases of these elements, in the same method. Most of those were relaxed by a learned potential and then loosely by DFT, which in a few left the potential's cell as it was.", "A label such as F1 counts that element's sites, in the structure's order.", "The formation energy is relative to solid Hg, hcp Zn and F₂ molecules.", "Our list of phases has no other structure of this formula, so none was compared.", "Its gap is called direct or indirect in the zone of the magnetic cell, which is twice as large as the crystal's primitive cell and folds its bands.", "r²SCAN+rVV10 can choose the wrong magnetic order, or give one to a crystal that really has none."], "caution": "Some of these results are doubtful; see the notes after them.", "values": {"formation_energy_eV_per_atom": -1.636, "energy_above_hull_meV_per_atom": 35, "cohesive_energy_eV_per_atom": 2.57, "band_gap_eV": 0.33, "gap_is_direct": false, "least_direct_gap_eV": 0.53, "density_g_per_cm3": 7.1, "volume_Å3_per_atom": 13.16, "magnetic_order": "antiferromagnetic", "kind_of_order_is_decided_in_this_method": true, "net_moment_μB_per_formula_unit": 0.0, "formation_energy_with_spin_orbit_eV_per_atom": -1.642, "band_gap_with_spin_orbit_eV": 0.32, "dimensions_of_bonding": 2, "is_polar": false, "nearest_neighbours_Å": {"Zn–F": 1.94, "Hg–F": 2.05}, "neighbours": {"Hg": "8 F (4 at 2.05 to 2.10 and 4 at 2.52 to 2.82 Å)", "Zn": "6 F (2 at 1.94, 2 at 2.01 and 2 at 2.03 Å) [ZnF₆ octahedron, angles 80 to 100°]", "F1": "3 Hg (1 at 2.07, 1 at 2.52 and 1 at 2.59 Å)", "F2": "1 Zn at 2.03 Å and 2 Hg at 2.10 and 2.74 Å", "F3": "1 Zn at 2.01 Å and 1 Hg at 2.10 Å (Zn–F–Hg 137°)", "F4": "1 Zn at 1.94 Å and 1 Hg at 2.05 Å (Zn–F–Hg 141°)"}, "shortest_distances_of_other_pairs_Å": {"Hg–Hg": 3.52, "Hg–Zn": 3.76}, "lowest_mixture_of_other_formulas": [{"formula": "HgF4", "space_group": "P2_1/c", "share_of_atoms": 0.455, "formation_energy_eV_per_atom": -1.107, "structure_is_from": "our own calculations"}, {"formula": "HgF2", "space_group": "Pnma", "share_of_atoms": 0.273, "formation_energy_eV_per_atom": -1.662, "structure_is_from": "the Materials Project"}, {"formula": "ZnF2", "space_group": "P4_2/mnm", "share_of_atoms": 0.273, "formation_energy_eV_per_atom": -2.619, "structure_is_from": "the Materials Project"}], "energy_above_that_mixture_meV_per_atom": 35}, "structure": {"cell": {"a": 4.878, "b": 5.617, "c": 5.72, "alpha": 73.11, "beta": 77.11, "gamma": 78.67}, "sites": [["Hg", "2i", 0.2984, 0.3449, 0.3383], ["Zn", "1a", 0, 0, 0], ["F", "2i", 0.2355, 0.5899, 0.56], ["F", "2i", 0.2393, 0.6575, 0.0361], ["F", "2i", 0.2501, 0.0541, 0.6645], ["F", "2i", 0.2741, 0.1149, 0.1251]], "relaxed_in": "r²SCAN+rVV10", "before_relaxation": {"source": "a calculated one from the Alexandria database", "space_group": "C2/m", "cell": {"a": 9.333, "b": 6.923, "c": 5.071, "beta": 104.26}, "sites": [["Hg", "4i", 0.3453, 0, 0.7112], ["Zn", "2a", 0, 0, 0], ["F", "4i", 0.1246, 0, 0.7363], ["F", "4i", 0.4241, 0, 0.2369], ["F", "8j", 0.1414, 0.1908, 0.2414]]}}, "notes_on_the_results": {"notes": ["The crystal's relaxation began in space group C2/m with 11 atoms in the primitive cell, and didn't keep that symmetry.", "Through its 8 F, Hg shares edges with 4 Hg and 1 Zn, and corners with 2 Hg and 3 Zn. Through its 6 F, Zn shares edges with 2 Hg, and corners with 6 Hg.", "The strongest bonds, judged by their lengths, form layers, and the shortest contact between those is Hg–F at 2.59 Å.", "The HgF₂ in the mixture lies 8 meV per atom below a measured form, which is in space group Fm-3m (COD 1010580).", "In r²SCAN+rVV10, a gap as narrow as this crystal's is often half the real one, or less."]}, "run_times": {"relaxation_and_ground_state": ["The learned potential PET-MAD, first guess at the structure, which DFT may not use (11 atoms): 14 s on 4 vCPUs (AMD EPYC).", "r²SCAN+rVV10 single point, 2 runs (11 atoms): 9 s (144 k-points, light settings) and 16 s (64 k-points, spin-polarised) on 4 vCPUs (Intel Xeon).", "r²SCAN+rVV10 single point, 15 runs (spin-polarised, light settings): from 6 s (11 atoms, 192 k-points) to 19 s (22 atoms, 96 k-points) on 16 vCPUs (Intel Xeon), summing to 3.0 min.", "r²SCAN+rVV10 relaxation, 3 runs (spin-polarised): from 28 s (11 atoms, 600 k-points, 2 steps) to 76 s (22 atoms, 144 k-points, 7 steps) on 16 vCPUs (Intel Xeon), summing to 2.4 min.", "r²SCAN+rVV10 single point with band energies, 4 runs (22 atoms, spin-polarised): from 32 s (40 k-points, bands at 15 k-points) to 57 s (144 k-points, bands at 252 k-points) on 16 vCPUs, summing to 3.1 min.", "r²SCAN+rVV10+SOC single point with band energies (22 atoms, 40 k-points, bands at 15 k-points): 65 s on 16 vCPUs (Intel Xeon).", "Together these used 2.6 vCPU-hours."]}}